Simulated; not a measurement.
{"formula": "BiAlS3", "space_group": "Ama2", "property": "band gap", "method": {"name": "HSE06, without phonons or spin–orbit coupling, but for the values that name the coupling", "program": "dft", "known_error": "In our tests on 56 compounds of Tl, Pb or Bi, HSE06 without spin–orbit coupling missed the measured gap by 0.5 eV on average, and was usually too wide."}, "notes": ["HSE06's band edges were sought on its k-mesh, at points where the ground state's bands lie at or near their edges, and where its own levels pointed to a narrower gap. So a place that symmetry doesn't fix is usually taken from those bands, and is only rough.", "The change that spin–orbit coupling makes to the gap is from HSE06 made self-consistent with it.", "In our tests on 16 gaps under 4 eV, HSE06 with the coupling was 0.2 eV narrower than measured on average, and it can be 1 eV narrower in an ionic crystal.", "Coordinates of k are in the reciprocal axes of the conventional cell."], "caution": "The crystal's structure or ground state is in some doubt; see the notes after the results.", "values": {"band_gap_eV": 2.66, "gap_type": "indirect", "valence_top_at": "near k = (0.18, 0, 0)", "conduction_bottom_at": "zone-boundary point k = (0, 1, 0)", "least_direct_gap_eV": 2.94, "least_direct_gap_at": "zone-boundary point k = (0, 1, 0)", "band_gap_with_spin_orbit_eV": 2.03, "least_direct_gap_with_spin_orbit_eV": 2.34}, "structure": {"cell": {"a": 3.872, "b": 21.323, "c": 6.219}, "sites": [["Bi", "4b", 0.25, 0.1634, 0], ["Al", "4b", 0.25, 0.3862, 0.0546], ["S", "4b", 0.25, 0.0711, 0.7024], ["S", "4b", 0.25, 0.29, 0.2064], ["S", "4b", 0.25, 0.4066, 0.7055]], "relaxed_in": "r²SCAN+rVV10", "starting_structure": "a calculated one from the Alexandria database"}, "ground_state": {"method": "r²SCAN+rVV10", "program": "dft", "energy_above_hull_meV_per_atom": 50, "band_gap_eV": 2.26, "band_gap_with_spin_orbit_eV": 1.67, "magnetic_order": "none"}, "notes_on_the_results": {"notes": ["The remaining notes are on the crystal's structure and ground state.", "Learned potentials relaxed some other structures of this formula and put them higher, and DFT didn't calculate them, so one may still be lower."]}, "run_times": {"this_property": ["HSE06 single point with band energies, 2 runs (10 atoms): 7 s (18 k-points, bands at 3 k-points) and 38 s (48 k-points, bands at 5 k-points) on 16 vCPUs.", "HSE06+SOC single point with band energies (10 atoms, 18 k-points, bands at 3 k-points): 48 s on 16 vCPUs (AMD EPYC).", "Together these used 25 vCPU-minutes."]}}